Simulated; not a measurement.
{"formula": "Sc4Ir5Zn", "space_group": "P4/mmm", "property": "plasma frequency and Fermi velocity", "method": {"name": "r²SCAN", "program": "The DFT code and BoltzTraP2 26.3.1", "known_error": "In our tests on 28 metals, its plasma frequencies missed the measured ones by 13% in the median and were mostly too high, most of all in the magnets Fe and FeSn, at 1.7 and 2.6 times the measured."}, "notes": ["BoltzTraP2 interpolated the bands from 840 irreducible k-points. The sums over the Fermi surface are at 300 K, without spin–orbit coupling. The plasma frequency is Drude's, unscreened. All electrons are taken to have one mean free path λ, which isn't calculated. Correlations that make electrons heavier are left out."], "values": {"plasma_frequency_eV": 4.8, "rms_fermi_velocity_1e5_m_per_s": 7.78, "resistivity_times_mean_free_path_1e-16_ohm_m2": 17.7, "lowest_plasma_frequency_eV": 4.75, "highest_plasma_frequency_eV": 4.89, "resistivity_times_mean_free_path_along_best_axis_1e-16_ohm_m2": 16.5, "resistivity_times_mean_free_path_along_worst_axis_1e-16_ohm_m2": 18.4}, "structure": {"cell": {"a": 3.187, "c": 15.672}, "sites": [["Sc", "2g", 0, 0, 0.1037], ["Sc", "2g", 0, 0, 0.3109], ["Ir", "1c", 0.5, 0.5, 0], ["Ir", "2h", 0.5, 0.5, 0.2054], ["Ir", "2h", 0.5, 0.5, 0.4099], ["Zn", "1b", 0, 0, 0.5]], "relaxed_in": "r²SCAN", "starting_structure": "a calculated one from the Alexandria database"}, "ground_state": {"method": "r²SCAN", "program": "dft", "energy_above_hull_meV_per_atom": 0, "magnetic_order": "none"}, "notes_on_the_results": {"notes": ["The plasma frequency is 4.75 eV in the ab plane and 4.89 along c, with a root mean square of 4.80. On their own k-mesh, these sums have 0.23 states per eV and atom at the Fermi level.", "The resistivity times λ is 18.4 × 10⁻¹⁶ Ω m² in the ab plane and 16.5 along c, with a harmonic mean of 17.7."]}, "run_times": {"this_property": ["r²SCAN single point with band energies (10 atoms, 288 k-points, bands at 63 k-points): 19 s on 4 vCPUs (AMD EPYC).", "r²SCAN single point with band energies, 6 runs (10 atoms, 288 k-points): from 8 s (bands at 144 k-points) to 21 s (bands at 840 k-points) on 16 vCPUs (AMD EPYC), summing to 88 s.", "BoltzTraP2, band interpolation and Boltzmann transport, 4 runs (10 atoms): from 18 s (9 bands, 63 irreducible k-points) to 21 s (10 bands, 840 irreducible k-points) on 4 vCPUs (Intel Xeon), summing to 80 s.", "Together these used 30 vCPU-minutes."]}}